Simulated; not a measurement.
{"subject": "A step of wet etching: the Si–O bond of Si(OH)₂–O in the ring Si(OH)₂O(Si(OH)₂O)₂, attacked in water by OH⁻, with 3 further water molecules", "context": "The cluster is a free molecule that stands for one site of strained SiO₂, with no lattice to hold it. The etchant is met in TMAH, KOH and ammonia baths. Clusters and etchants are crossed systematically, so this needn't be a workable etch, and one step's rate isn't a film's etch rate.", "cluster_smiles": "O[Si]1(O)O[Si](O)(O)[O:2][Si:1](O)(O)O1", "etchant_smiles": "[OH-:3]", "numbered_atoms": "1 is the centre, 2 leaves it, and 3 or an atom like it attacks. Protons on N, O, S and halogens are free to move, so the names are of the starting forms.", "total_charge": -1, "method": {"search": "A learned potential (OrbMol-v2), with a correction for the solvent that we fitted to DFT, searched at random for the complexes, intermediates and saddles, with protons passing directly or by way of the other molecules. It kept only paths on which the named etchant breaks the named bond, though a water may bind the centre too, and which leave the cluster's other bonds whole. So an attack by another of the molecules, on another bond or on a capping group may be faster. Most of that search ran on a quicker network that we taught to copy the potential, which then refined the lowest. All structures are closed shells, so no path by way of radicals, or of the solid's own electrons and holes, was searched.", "structures_and_vibrations": "B3LYP-D4 in PySCF, in a C-PCM continuum of water with SMD's radii (but at least 2 Å for metals), then converged the lowest candidates, followed each saddle downhill to both its ends by relaxations in short steps, and gave the vibrations, by differences of its forces. Its basis is def2-SVP on H to F, and def2-TZVP on heavier atoms without the main groups' f functions, with diffuse functions on N, chalcogens and halogens. Every structure, vibration and energy here is from DFT or beyond. ", "energies": "Final energies are single points by PySCF, in the def2-TZVPD basis with density fitting, in SMD's continuum of water at 25 °C, with SMD18's radii for Br and I and at least 2 Å for each metal. Elements past Kr have def2's scalar-relativistic core potentials, and there is no other relativity, no spin–orbit coupling and no counterpoise correction. The second continuum is C-PCM, with 1.2 times the van der Waals radii (1.32 Å for H, and at least 2.4 Å for metals) and no surface tensions. The values in a vacuum are on the same structures. There most ions with two or more negative charges don't bind their last electrons, which only the basis holds in. CCSD(T) is a composite estimate of its basis limit in a vacuum, with ωB97M-V's solvation energy added: Hartree–Fock in quadruple zeta, MP2's correlation extrapolated from triple and quadruple zeta (both by PySCF), and Psi4's DLPNO-CCSD(T) less its local MP2 in triple zeta, with its normal cut-offs, but for a tight one on pairs and looser ones on triples. The bases are jun-cc-pV(n+d)Z for H, B to F and Al to Cl, cc-pwCVnZ for the d block, and aug-cc-pwCVnZ less its highest diffuse shell for the heavier p block, with core potentials from Cu on. The d block's outer cores and the heavier p block's d shells are correlated, and other cores are frozen. On 14 small reactions of ours, the local approximation was 0.014 eV (0.6% of their mean size) from canonical CCSD(T) on average, and at most 0.04 eV (3%), and bound every complex a little too weakly.", "charges_and_bond_orders": "Charges, Wiberg's bond orders (both in intrinsic atomic orbitals) and frontier levels are ωB97M-V's in SMD. Atoms are numbered by their lines in that point's own structure, and angles are in degrees.", "free_energies": "A free energy adds to each method's energy the zero-point and thermal terms of a rigid rotor and harmonic oscillator, with Grimme's free-rotor entropy for soft modes, at 1 mol/L. Each state is the lowest arrangement that was found for it, with no symmetry number or entropy of conformers, so values are for one bond. Changes of conformer and of hydrogen bonds, the moves of protons away from an intermediate's centre or within the reactants' and products' complexes, and a metal's uptake of water are all taken to be fast.", "barriers_and_rates": "The barrier is the largest rise in free energy along the path, from the separate reactants, their complex, or any intermediate that is reached before that rise's top. B3LYP-D4, with estimated thermal terms, judges which minima off the path are so reached. But where such a minimum seemed deep enough to raise the barrier, and its way in lay within about 30 kJ/mol of that top, ωB97M-V at 25 °C settles it for all methods. Every method's barrier is along the path that is lowest by ωB97M-V, which needn't be its own lowest. Rates are Eyring's, with no tunnelling or recrossing. The continuum is that of pure water at 25 °C at every temperature, which is a rough stand-in for a hot or concentrated bath, and its own entropy is counted in the energy. Bringing molecules together costs a gas's entropy here, so a barrier from the separate reactants probably grows too fast with temperature, by roughly 15 kJ/mol in 100 K, and these rates give no reliable activation energy."}, "known_errors": "These calculations missed their check against measurements, in every method. On 31 measured rates of molecules in water, ωB97M-V's barriers are 13 kJ/mol (17%) off on average, which is over a hundredfold in rate. It orders 49 of 53 clearly different pairs of molecules' rates rightly, but its differences are about as far off as the measured ones are large. Against 19 etch rates of Si, Ge and their compounds, each taken as one site's barrier, it's 27 kJ/mol (30%) off, and orders only 16 of 21 clear pairs rightly, so it doesn't predict selectivities. Its 22 activation energies are 30 kJ/mol (51%) too low on average. No molecule tested an oxidation, fluoride's attack on Si, or any bond of Si or Ge but Si–O, and nothing tested HfO₂, ZrO₂, a low-k film or any III–V compound but AlN. For Si–O bonds, ωB97M-V's barriers are 13 kJ/mol (19%) too high on average for four methylsiloxanes with H₃O⁺ and OH⁻, but 30 (30%) too low against six etch rates of silica. Water's own path also runs in such a bath, so a barrier above water's doesn't mean that this etchant slows the step. In our own tests, three new searches in place of the one, with an earlier and less thorough way of following them up, moved 102 barriers by 4 kJ/mol (6%) on average, 13 of them by over 10, and by at most 26. Converging and vibrating the structures again in a triple-zeta basis on every atom moved 21 smaller cases' barriers by 1.2 kJ/mol (1.4%) on average, and by at most 4. The forces leave out the grid's response. Adding it, on a finer grid, moved 34 structures' free energies by 0.3 kJ/mol on average (0.4% of a typical barrier), and by at most 3.", "separate_reactants": {"about": "The zero of every level is the cluster alone at 1 mol/L, and the etchant together with its waters at 1 mol/L, each in the continuum.", "cluster": {"centre": "Si9", "centre's_charge": 1.97, "centre's_neighbours": [{"atoms": "Si9–O8", "group": "O(Si), which leaves", "length_ang": 1.641, "bond_order": 0.7, "charge": -1.02, "hydrogen_bonds_accepted": 0}, {"atoms": "Si9–O10", "group": "OH", "length_ang": 1.623, "bond_order": 0.78, "charge": -0.9, "hydrogen_bonds_accepted": 0, "angle_from_the_leaving_atom": 112}, {"atoms": "Si9–O11", "group": "OH", "length_ang": 1.623, "bond_order": 0.77, "charge": -0.9, "hydrogen_bonds_accepted": 0, "angle_from_the_leaving_atom": 112}, {"atoms": "Si9–O12", "group": "O(Si)", "length_ang": 1.641, "bond_order": 0.7, "charge": -1.03, "hydrogen_bonds_accepted": 0, "angle_from_the_leaving_atom": 105}], "highest_filled_eV": -11.566, "lowest_empty_eV": 0.391}, "etchant_with_its_waters": {"molecules": "OH⁻ + 3 H₂O", "highest_filled_eV": -9.85}}, "mechanism": "associative: the centre takes a new group, and the bond breaks afterwards", "lowest_path_found": [{"point": "the reactants' complex", "molecules": "Si₃H₅O₉⁻ + 4 H₂O", "free_energy_at_25_C_kJ_per_mol": {"ωB97M-V": -36.4, "PBE0-D3(BJ)": -42.1, "r²SCAN-D4": -44.9, "LC-ωPBE-D3(BJ)": -31.5, "ωB97M-V in C-PCM": -42.8}, "energy_without_thermal_terms_by_ωB97M-V_kJ_per_mol": -124.6, "centre": "Si9", "centre's_charge": 1.95, "centre's_neighbours": [{"atoms": "Si9–O8", "group": "O(Si), which leaves", "length_ang": 1.647, "bond_order": 0.69, "charge": -1.03, "hydrogen_bonds_accepted": 0}, {"atoms": "Si9–O10", "group": "OH", "length_ang": 1.634, "bond_order": 0.76, "charge": -0.91, "hydrogen_bonds_accepted": 0, "angle_from_the_leaving_atom": 110}, {"atoms": "Si9–O11", "group": "OH", "length_ang": 1.617, "bond_order": 0.8, "charge": -0.94, "hydrogen_bonds_accepted": 0, "angle_from_the_leaving_atom": 112}, {"atoms": "Si9–O12", "group": "O(Si)", "length_ang": 1.634, "bond_order": 0.72, "charge": -1.03, "hydrogen_bonds_accepted": 0, "angle_from_the_leaving_atom": 106}]}, {"point": "saddle 1", "what": "Between the two ends of its descents, Si9–O14 forms, H24 moves from O14 to O15 and H27 moves from O15 to O1.", "unstable_mode_per_cm": "963i", "that_mode_mostly_changes": ["O14–H24", "O15–H24", "O1–H27", "O15–H27"], "free_energy_at_25_C_kJ_per_mol": {"ωB97M-V": 20.9, "PBE0-D3(BJ)": 16.7, "r²SCAN-D4": 5.4, "LC-ωPBE-D3(BJ)": 22.3, "ωB97M-V in C-PCM": 18.4}, "energy_without_thermal_terms_by_ωB97M-V_kJ_per_mol": -65.0, "centre": "Si9", "centre's_charge": 1.87, "centre's_neighbours": [{"atoms": "Si9–O8", "group": "O(Si), which leaves", "length_ang": 1.754, "bond_order": 0.56, "charge": -1.04, "hydrogen_bonds_accepted": 0}, {"atoms": "Si9–O10", "group": "OH", "length_ang": 1.666, "bond_order": 0.72, "charge": -0.92, "hydrogen_bonds_accepted": 0, "angle_from_the_leaving_atom": 94}, {"atoms": "Si9–O11", "group": "OH", "length_ang": 1.694, "bond_order": 0.66, "charge": -0.88, "hydrogen_bonds_accepted": 1, "angle_from_the_leaving_atom": 90}, {"atoms": "Si9–O12", "group": "O(Si)", "length_ang": 1.673, "bond_order": 0.65, "charge": -1.04, "hydrogen_bonds_accepted": 0, "angle_from_the_leaving_atom": 94}, {"atoms": "Si9–O14", "group": "OH", "length_ang": 1.869, "bond_order": 0.44, "charge": -0.8, "hydrogen_bonds_accepted": 1, "angle_from_the_leaving_atom": 178}], "other_changing_bonds": [{"atoms": "O1–H27", "length_ang": 1.332, "bond_order": 0.32}, {"atoms": "O14–H24", "length_ang": 1.249, "bond_order": 0.39}, {"atoms": "O15–H24", "length_ang": 1.182, "bond_order": 0.45}, {"atoms": "O15–H27", "length_ang": 1.124, "bond_order": 0.52}]}, {"point": "intermediate 1", "what": "an adduct", "molecules": "Si₃H₇O₁₀⁻ + 3 H₂O", "free_energy_at_25_C_kJ_per_mol": {"ωB97M-V": -17.4, "PBE0-D3(BJ)": -13.1, "r²SCAN-D4": -18.9, "LC-ωPBE-D3(BJ)": -9.9, "ωB97M-V in C-PCM": -23.1}, "energy_without_thermal_terms_by_ωB97M-V_kJ_per_mol": -114.9, "centre": "Si9", "centre's_charge": 1.87, "centre's_neighbours": [{"atoms": "Si9–O8", "group": "O(Si), which leaves", "length_ang": 1.779, "bond_order": 0.53, "charge": -1.04, "hydrogen_bonds_accepted": 0}, {"atoms": "Si9–O10", "group": "OH", "length_ang": 1.685, "bond_order": 0.7, "charge": -0.93, "hydrogen_bonds_accepted": 0, "angle_from_the_leaving_atom": 90}, {"atoms": "Si9–O11", "group": "OH", "length_ang": 1.704, "bond_order": 0.64, "charge": -0.88, "hydrogen_bonds_accepted": 1, "angle_from_the_leaving_atom": 88}, {"atoms": "Si9–O12", "group": "O(Si)", "length_ang": 1.688, "bond_order": 0.63, "charge": -1.03, "hydrogen_bonds_accepted": 0, "angle_from_the_leaving_atom": 94}, {"atoms": "Si9–O16", "group": "OH", "length_ang": 1.775, "bond_order": 0.55, "charge": -0.91, "hydrogen_bonds_accepted": 1, "angle_from_the_leaving_atom": 174}]}, {"point": "saddle 2", "what": "Between the two ends of its descents, Si9–O8 breaks.", "unstable_mode_per_cm": "158i", "that_mode_mostly_changes": ["O8–Si9"], "free_energy_at_25_C_kJ_per_mol": {"ωB97M-V": 8.1, "PBE0-D3(BJ)": 14.1, "r²SCAN-D4": 6.5, "LC-ωPBE-D3(BJ)": 19.4, "ωB97M-V in C-PCM": 3.2}, "energy_without_thermal_terms_by_ωB97M-V_kJ_per_mol": -87.6, "centre": "Si9", "centre's_charge": 1.89, "centre's_neighbours": [{"atoms": "Si9–O8", "group": "O(Si), which leaves", "length_ang": 2.183, "bond_order": 0.28, "charge": -1.05, "hydrogen_bonds_accepted": 1}, {"atoms": "Si9–O10", "group": "OH", "length_ang": 1.662, "bond_order": 0.73, "charge": -0.92, "hydrogen_bonds_accepted": 0, "angle_from_the_leaving_atom": 81}, {"atoms": "Si9–O11", "group": "OH", "length_ang": 1.699, "bond_order": 0.64, "charge": -0.95, "hydrogen_bonds_accepted": 0, "angle_from_the_leaving_atom": 177}, {"atoms": "Si9–O12", "group": "O(Si)", "length_ang": 1.649, "bond_order": 0.68, "charge": -1.02, "hydrogen_bonds_accepted": 0, "angle_from_the_leaving_atom": 87}, {"atoms": "Si9–O13", "group": "OH", "length_ang": 1.665, "bond_order": 0.7, "charge": -0.91, "hydrogen_bonds_accepted": 1, "angle_from_the_leaving_atom": 85}]}, {"point": "the products' complex", "molecules": "Si₃H₇O₁₀⁻ + 3 H₂O", "free_energy_at_25_C_kJ_per_mol": {"ωB97M-V": -28.4, "PBE0-D3(BJ)": -32.4, "r²SCAN-D4": -39.1, "LC-ωPBE-D3(BJ)": -20.6, "ωB97M-V in C-PCM": -33.9}, "energy_without_thermal_terms_by_ωB97M-V_kJ_per_mol": -119.4, "centre": "Si9", "centre's_charge": 1.94, "centre's_neighbours": [{"atoms": "Si9–O8", "group": "O(Si), which leaves", "length_ang": 3.434, "bond_order": 0, "charge": -1.08, "hydrogen_bonds_accepted": 2}, {"atoms": "Si9–O10", "group": "OH", "length_ang": 1.623, "bond_order": 0.79, "charge": -0.96, "hydrogen_bonds_accepted": 0}, {"atoms": "Si9–O11", "group": "OH", "length_ang": 1.636, "bond_order": 0.75, "charge": -0.91, "hydrogen_bonds_accepted": 0}, {"atoms": "Si9–O12", "group": "O(Si)", "length_ang": 1.634, "bond_order": 0.7, "charge": -1.03, "hydrogen_bonds_accepted": 0}, {"atoms": "Si9–O13", "group": "OH", "length_ang": 1.644, "bond_order": 0.73, "charge": -0.92, "hydrogen_bonds_accepted": 1}]}], "barrier": {"at_25_C_kJ_per_mol": {"ωB97M-V": 57.2, "PBE0-D3(BJ)": 58.8, "r²SCAN-D4": 51.5, "LC-ωPBE-D3(BJ)": 53.8, "ωB97M-V in C-PCM": 61.2}, "range_over_the_methods_kJ_per_mol": 9.7, "that_range_as_percent_of_ωB97M-V's_barrier": 17, "by_ωB97M-V_it_runs": "from the reactants' complex to saddle 1", "its_parts_by_ωB97M-V_kJ_per_mol": {"energy_in_a_vacuum": 67.4, "the_continuum": -7.8, "zero_point_energy": -8.6, "thermal_enthalpy": -5.5, "minus_T_times_entropy": 11.7}, "the_same_rise_by_the_structures'_B3LYP-D4_kJ_per_mol": 71.8}, "rates": [{"celsius": 25, "barrier_by_ωB97M-V_kJ_per_mol": 57.2, "log10_of_the_rate_per_second_with_1_mol_per_L_of_etchant": {"ωB97M-V": 2.8, "PBE0-D3(BJ)": 2.5, "r²SCAN-D4": 3.8, "LC-ωPBE-D3(BJ)": 3.4, "ωB97M-V in C-PCM": 2.1}, "log10_of_the_dilute_rate_constant_from_the_separate_reactants_by_ωB97M-V_L_per_mol_s": 9.1}, {"celsius": 80, "barrier_by_ωB97M-V_kJ_per_mol": 58.9, "log10_of_the_rate_per_second_with_1_mol_per_L_of_etchant": {"ωB97M-V": 4.2, "PBE0-D3(BJ)": 3.9, "r²SCAN-D4": 5.2, "LC-ωPBE-D3(BJ)": 4.7, "ωB97M-V in C-PCM": 3.6}}], "another_path": {"mechanism": "associative: the centre takes a new group, and the bond breaks afterwards", "points": ["the reactants' complex", {"point": "saddle 3", "what": "Between the two ends of its descents, Si9–O14 forms.", "unstable_mode_per_cm": "114i", "that_mode_mostly_changes": ["Si9–O14"], "free_energy_at_25_C_kJ_per_mol": {"ωB97M-V": 12.4, "PBE0-D3(BJ)": 18.0, "r²SCAN-D4": 10.5, "LC-ωPBE-D3(BJ)": 22.4, "ωB97M-V in C-PCM": 11.2}, "energy_without_thermal_terms_by_ωB97M-V_kJ_per_mol": -78.5, "note": "By ωB97M-V, with the thermal terms, it lies under a neighbouring minimum, and so is no barrier from that side.", "centre": "Si9", "centre's_charge": 1.9, "centre's_neighbours": [{"atoms": "Si9–O8", "group": "O(Si), which leaves", "length_ang": 1.691, "bond_order": 0.64, "charge": -1.03, "hydrogen_bonds_accepted": 0}, {"atoms": "Si9–O10", "group": "OH", "length_ang": 1.645, "bond_order": 0.75, "charge": -0.91, "hydrogen_bonds_accepted": 0, "angle_from_the_leaving_atom": 101}, {"atoms": "Si9–O11", "group": "OH", "length_ang": 1.665, "bond_order": 0.7, "charge": -0.89, "hydrogen_bonds_accepted": 1, "angle_from_the_leaving_atom": 99}, {"atoms": "Si9–O12", "group": "O(Si)", "length_ang": 1.634, "bond_order": 0.72, "charge": -1.03, "hydrogen_bonds_accepted": 0, "angle_from_the_leaving_atom": 101}, {"atoms": "Si9–O14", "group": "OH₂", "length_ang": 2.287, "bond_order": 0.2, "charge": -0.74, "hydrogen_bonds_accepted": 0, "angle_from_the_leaving_atom": 178}]}, {"point": "intermediate 2", "what": "an adduct", "molecules": "Si₃H₇O₁₀⁻ + 3 H₂O", "free_energy_at_25_C_kJ_per_mol": {"ωB97M-V": 15.6, "PBE0-D3(BJ)": 19.4, "r²SCAN-D4": 11.8, "LC-ωPBE-D3(BJ)": 22.9, "ωB97M-V in C-PCM": 15.9}, "energy_without_thermal_terms_by_ωB97M-V_kJ_per_mol": -82.2, "centre": "Si9", "centre's_charge": 1.88, "centre's_neighbours": [{"atoms": "Si9–O8", "group": "O(Si), which leaves", "length_ang": 1.723, "bond_order": 0.6, "charge": -1.04, "hydrogen_bonds_accepted": 0}, {"atoms": "Si9–O10", "group": "OH", "length_ang": 1.655, "bond_order": 0.73, "charge": -0.91, "hydrogen_bonds_accepted": 0, "angle_from_the_leaving_atom": 97}, {"atoms": "Si9–O11", "group": "OH", "length_ang": 1.679, "bond_order": 0.69, "charge": -0.89, "hydrogen_bonds_accepted": 1, "angle_from_the_leaving_atom": 96}, {"atoms": "Si9–O12", "group": "O(Si)", "length_ang": 1.649, "bond_order": 0.69, "charge": -1.04, "hydrogen_bonds_accepted": 0, "angle_from_the_leaving_atom": 97}, {"atoms": "Si9–O14", "group": "OH₂", "length_ang": 2.03, "bond_order": 0.31, "charge": -0.71, "hydrogen_bonds_accepted": 0, "angle_from_the_leaving_atom": 179}]}, {"point": "saddle 4", "what": "Between the two ends of its descents, H24 moves from O14 to O15 and H27 moves from O15 to O1.", "unstable_mode_per_cm": "828i", "that_mode_mostly_changes": ["O14–H24", "O15–H24", "O1–H27"], "free_energy_at_25_C_kJ_per_mol": {"ωB97M-V": 24.6, "PBE0-D3(BJ)": 20.6, "r²SCAN-D4": 9.5, "LC-ωPBE-D3(BJ)": 25.8, "ωB97M-V in C-PCM": 24.3}, "energy_without_thermal_terms_by_ωB97M-V_kJ_per_mol": -62.8, "centre": "Si9", "centre's_charge": 1.87, "centre's_neighbours": [{"atoms": "Si9–O8", "group": "O(Si), which leaves", "length_ang": 1.775, "bond_order": 0.55, "charge": -1.05, "hydrogen_bonds_accepted": 0}, {"atoms": "Si9–O10", "group": "OH", "length_ang": 1.667, "bond_order": 0.72, "charge": -0.92, "hydrogen_bonds_accepted": 0, "angle_from_the_leaving_atom": 93}, {"atoms": "Si9–O11", "group": "OH", "length_ang": 1.699, "bond_order": 0.66, "charge": -0.9, "hydrogen_bonds_accepted": 1, "angle_from_the_leaving_atom": 91}, {"atoms": "Si9–O12", "group": "O(Si)", "length_ang": 1.675, "bond_order": 0.65, "charge": -1.04, "hydrogen_bonds_accepted": 0, "angle_from_the_leaving_atom": 93}, {"atoms": "Si9–O14", "group": "OH", "length_ang": 1.835, "bond_order": 0.46, "charge": -0.81, "hydrogen_bonds_accepted": 1, "angle_from_the_leaving_atom": 177}], "other_changing_bonds": [{"atoms": "O1–H27", "length_ang": 1.359, "bond_order": 0.3}, {"atoms": "O14–H24", "length_ang": 1.267, "bond_order": 0.37}, {"atoms": "O15–H24", "length_ang": 1.167, "bond_order": 0.47}, {"atoms": "O15–H27", "length_ang": 1.109, "bond_order": 0.54}]}, "intermediate 1", "saddle 2", "the products' complex"], "barrier_at_25_C_kJ_per_mol": {"ωB97M-V": 61.0, "PBE0-D3(BJ)": 62.7, "r²SCAN-D4": 56.8, "LC-ωPBE-D3(BJ)": 57.3, "ωB97M-V in C-PCM": 67.1}}, "net_reaction": {"about": "That bond's reaction with the neutral reagent, between separate molecules in the continuum with no explicit water, each at 1 mol/L but for water, which is pure. Against eight measured equilibria, ωB97M-V's net reactions are 28 kJ/mol (109%) too favourable for the four in which HF replaces a borate's OH, and 6 (47%) off on average for the rest.", "smiles": "O + O[Si]1(O)O[Si](O)(O)O[Si](O)(O)O1 >> O[Si](O)(O)O[Si](O)(O)O[Si](O)(O)O", "free_energy_at_25_C_kJ_per_mol": {"ωB97M-V": 20.5, "PBE0-D3(BJ)": 18.6, "r²SCAN-D4": 15.7, "LC-ωPBE-D3(BJ)": 23.6, "CCSD(T)": 23.6, "ωB97M-V in C-PCM": 18.5}, "energy_without_thermal_terms_by_ωB97M-V_kJ_per_mol": -15.9}, "starts_in_the_search": 10329, "series": ["Rings of O and Si(OH)₂, in which what changes is the ring's size", "Si(OH)₂–O in the ring Si(OH)₂O(Si(OH)₂O)₂ with each etchant"], "structures_ang": {"the separate cluster": ["O -1.365 0.629 2.575", "Si -0.656 -0.377 1.513", "O -0.654 -1.864 2.163", "O 0.905 0.008 1.212", "Si 1.761 0.361 -0.142", "O 2.488 1.808 -0.048", "O 3.003 -0.659 -0.368", "O 0.673 0.294 -1.368", "Si -0.931 -0.030 -1.479", "O -1.759 1.186 -2.164", "O -1.233 -1.283 -2.465", "O -1.417 -0.318 0.061", "H -1.578 1.537 2.313", "H -1.453 -2.209 2.589", "H 1.957 2.606 0.093", "H 2.837 -1.610 -0.444", "H -1.753 2.063 -1.753", "H -0.822 -2.143 -2.287"], "the reactants' complex": ["O -0.003 -3.451 0.252", "Si -0.037 -1.803 0.365", "O -0.364 -1.357 1.839", "O -1.131 -1.241 -0.758", "Si -1.061 -0.258 -2.060", "O -1.965 1.074 -1.878", "O -1.672 -0.962 -3.401", "O 0.531 0.100 -2.263", "Si 1.893 -0.225 -1.396", "O 3.031 -0.900 -2.355", "O 2.590 1.122 -0.833", "O 1.421 -1.232 -0.199", "O 1.240 2.273 1.108", "O 1.256 0.331 3.039", "O -2.244 0.424 2.214", "O -1.475 2.276 0.455", "H 0.202 -3.832 -0.615", "H 0.674 -0.357 2.588", "H -1.828 1.591 -1.036", "H -1.253 -1.769 -3.734", "H 2.808 -1.712 -2.834", "H 2.094 1.603 -0.101", "H 0.290 2.326 0.855", "H 2.128 -0.084 3.115", "H 1.268 1.601 1.837", "H -1.553 -0.298 2.062", "H -3.091 0.024 1.967", "H -1.929 3.113 0.635", "H -1.820 1.624 1.134"], "saddle 1": ["O 1.895 -1.027 -0.280", "Si 1.662 0.547 -0.113", "O 3.063 1.413 -0.039", "O 0.806 1.247 -1.338", "Si -0.679 1.968 -1.297", "O -0.558 3.571 -1.635", "O -1.589 1.409 -2.532", "O -1.315 1.703 0.165", "Si -0.875 0.601 1.457", "O -1.678 1.476 2.626", "O -1.667 -0.661 0.650", "O 0.769 0.822 1.235", "O -1.816 -1.224 -2.037", "O -0.370 -0.607 2.790", "O 1.108 -2.209 1.721", "O 0.726 -2.265 -2.326", "H -0.924 -1.616 -2.208", "H 3.820 0.987 0.388", "H -0.115 4.133 -0.983", "H -1.733 0.424 -2.490", "H -2.124 2.254 2.260", "H -1.627 -1.520 1.093", "H -1.821 -1.068 -1.063", "H 0.398 -1.464 2.303", "H -1.090 -1.028 3.285", "H 1.872 -2.408 2.285", "H 1.495 -1.698 0.799", "H 1.171 -1.972 -3.135", "H 1.198 -1.789 -1.582"], "intermediate 1": ["O 2.516 1.165 -0.489", "Si 1.146 1.778 0.141", "O 1.528 3.153 0.949", "O 0.086 2.244 -1.021", "Si -1.453 1.701 -1.294", "O -1.527 0.945 -2.743", "O -2.459 2.980 -1.507", "O -1.848 0.767 -0.053", "Si -1.035 -0.180 1.215", "O -2.150 0.369 2.353", "O -1.268 -1.555 0.237", "O 0.409 0.684 1.079", "O 2.279 -1.412 -1.109", "O -0.292 -1.447 -2.253", "O 1.917 -2.377 1.443", "O -0.323 -1.257 2.432", "H 2.475 0.199 -0.754", "H 2.266 3.127 1.575", "H -1.101 0.053 -2.741", "H -2.551 3.609 -0.777", "H -2.747 1.031 1.976", "H -0.957 -2.368 0.662", "H 1.417 -1.475 -1.577", "H -0.713 -1.574 -1.359", "H -0.539 -2.225 -2.776", "H 2.120 -1.815 -0.220", "H 1.093 -1.982 1.845", "H 1.799 -3.336 1.514", "H -0.090 -0.801 3.252"], "saddle 2": ["O 2.605 -1.619 0.366", "Si 2.066 -0.991 -1.034", "O 3.170 -1.475 -2.138", "O 1.985 0.644 -0.994", "Si 0.663 1.623 -0.803", "O 0.697 2.572 -2.153", "O 0.914 2.636 0.468", "O -0.639 0.716 -0.628", "Si -1.043 -1.362 -1.162", "O -1.979 -0.603 -2.307", "O -1.396 -2.953 -1.641", "O 0.580 -1.533 -1.396", "O -1.598 -1.490 0.403", "O 0.233 1.287 2.782", "O 0.660 -1.428 2.205", "O -2.114 1.061 1.465", "H 1.949 -1.573 1.117", "H 3.113 -1.110 -3.034", "H 0.018 3.257 -2.236", "H 0.766 2.242 1.360", "H -1.917 0.359 -2.197", "H -2.333 -3.183 -1.582", "H -1.880 -0.665 0.848", "H 0.282 1.660 3.675", "H -0.723 1.296 2.530", "H 0.576 -0.487 2.481", "H -0.135 -1.584 1.653", "H -1.602 1.114 0.597", "H -2.917 1.590 1.354"], "the products' complex": ["O 2.544 -1.187 0.309", "Si 1.822 -0.901 -1.122", "O 2.860 -1.297 -2.324", "O 1.466 0.657 -1.362", "Si 0.546 1.983 -0.987", "O 0.897 3.119 -2.138", "O 1.118 2.591 0.436", "O -1.007 1.654 -0.984", "Si -1.166 -1.776 -1.047", "O -1.834 -0.583 -1.921", "O -1.646 -3.245 -1.585", "O 0.459 -1.801 -1.214", "O -1.542 -1.623 0.546", "O 0.107 1.284 2.655", "O 0.726 -1.391 2.262", "O -2.142 0.909 1.215", "H 1.928 -1.282 1.090", "H 3.270 -2.174 -2.304", "H 1.829 3.341 -2.276", "H 0.820 2.152 1.268", "H -1.531 0.354 -1.628", "H -2.577 -3.490 -1.480", "H -1.876 -0.732 0.842", "H 0.047 1.738 3.508", "H -0.819 1.218 2.308", "H 0.566 -0.455 2.524", "H -0.071 -1.621 1.738", "H -1.757 1.301 0.358", "H -3.041 1.255 1.312"], "saddle 3": ["O 2.035 -1.043 -0.704", "Si 1.762 0.491 -0.441", "O 3.106 1.453 -0.469", "O 0.723 1.216 -1.512", "Si -0.723 1.964 -1.315", "O -0.609 3.590 -1.493", "O -1.777 1.412 -2.423", "O -1.200 1.718 0.222", "Si -0.559 0.764 1.462", "O -0.929 1.669 2.785", "O -1.457 -0.619 1.229", "O 1.015 0.714 1.025", "O -1.689 -1.212 -2.897", "O 0.311 -0.577 3.098", "O 1.965 -2.249 1.708", "O -0.304 -2.326 -0.860", "H -1.190 -1.648 -2.151", "H 3.941 1.042 -0.202", "H -0.480 3.948 -2.383", "H -1.777 0.430 -2.607", "H -1.375 2.503 2.571", "H -2.220 -0.471 0.648", "H -2.561 -1.635 -2.902", "H 0.899 -1.232 2.634", "H -0.361 -1.108 3.551", "H 1.565 -3.120 1.566", "H 2.021 -1.838 0.796", "H 0.599 -1.891 -0.866", "H -0.729 -1.946 -0.068"], "intermediate 2": ["O 2.027 -1.112 -0.681", "Si 1.779 0.421 -0.390", "O 3.204 1.257 -0.372", "O 0.756 1.174 -1.465", "Si -0.690 1.924 -1.251", "O -0.588 3.536 -1.549", "O -1.756 1.406 -2.365", "O -1.158 1.658 0.282", "Si -0.554 0.622 1.520", "O -1.022 1.546 2.812", "O -1.501 -0.701 1.106", "O 1.031 0.649 1.068", "O -1.715 -1.201 -2.944", "O 0.151 -0.632 2.951", "O 1.796 -2.309 1.716", "O -0.314 -2.372 -0.953", "H -1.173 -1.657 -2.241", "H 3.150 2.214 -0.235", "H -0.126 4.082 -0.895", "H -1.749 0.435 -2.592", "H -1.475 2.360 2.546", "H -2.194 -0.466 0.470", "H -1.245 -1.369 -3.775", "H 0.759 -1.319 2.531", "H -0.531 -1.124 3.436", "H 1.391 -3.175 1.561", "H 1.919 -1.909 0.803", "H 0.590 -1.942 -0.923", "H -0.761 -1.993 -0.172"], "saddle 4": ["O 2.002 -1.138 -0.485", "Si 1.776 0.434 -0.327", "O 3.219 1.221 -0.439", "O 0.730 1.089 -1.432", "Si -0.698 1.879 -1.178", "O -0.560 3.483 -1.521", "O -1.789 1.359 -2.270", "O -1.127 1.662 0.365", "Si -0.512 0.566 1.619", "O -1.066 1.521 2.868", "O -1.497 -0.695 1.046", "O 1.077 0.749 1.123", "O -1.663 -1.216 -2.998", "O 0.145 -0.635 2.840", "O 1.700 -2.151 1.743", "O -0.371 -2.401 -0.934", "H -1.162 -1.683 -2.274", "H 3.201 2.190 -0.430", "H -0.133 4.042 -0.855", "H -1.748 0.403 -2.547", "H -1.521 2.315 2.552", "H -2.156 -0.374 0.413", "H -1.114 -1.318 -3.790", "H 0.941 -1.459 2.298", "H -0.535 -1.123 3.327", "H 1.281 -3.020 1.632", "H 1.868 -1.737 0.728", "H 0.535 -1.998 -0.896", "H -0.822 -1.967 -0.179"]}, "run_times": ["search by a learned potential (OrbMol-v2) plus a model of solvation (29 atoms): 569 s on 32 vCPUs (AMD EPYC).", "convergence of saddles, with the descents to their ends, by B3LYP-D4 in C-PCM water, in PySCF, 4 runs (29 atoms): 685 to 912 s each on 16 vCPUs (AMD EPYC).", "relaxation of the lowest candidates by B3LYP-D4 in C-PCM water, in PySCF, 5 runs (29 atoms): 59 to 603 s each on 16 vCPUs (AMD EPYC).", "vibrations by B3LYP-D4 in C-PCM water, in PySCF, 8 runs (29 atoms): 756 to 1,051 s each on 32 vCPUs (AMD EPYC, Intel Xeon).", "search by a learned potential (OrbMol-v2) plus a model of solvation, 3 runs (11 to 21 atoms): 208 to 370 s each on 16 vCPUs (AMD EPYC).", "relaxation of the lowest candidates by B3LYP-D4 in C-PCM water, in PySCF, 2 runs (18 to 21 atoms): 307 to 318 s each on 8 vCPUs (AMD EPYC, Intel Xeon).", "vibrations by B3LYP-D4 in C-PCM water, in PySCF, 2 runs (18 to 21 atoms): 347 to 571 s each on 16 vCPUs (AMD EPYC).", "relaxation of the lowest candidates by B3LYP-D4 in C-PCM water, in PySCF, 2 runs (3 to 11 atoms): 17 to 108 s each on 4 vCPUs (AMD EPYC).", "vibrations by B3LYP-D4 in C-PCM water, in PySCF, 2 runs (3 to 11 atoms): 7 to 101 s each on 4 vCPUs (AMD EPYC).", "search by a learned potential (OrbMol-v2) plus a model of solvation (3 atoms): 10 s on 4 vCPUs (AMD EPYC).", "def2-TZVPD single points in PySCF, in four functionals in SMD water, and in ωB97M-V also in C-PCM and a vacuum, 8 runs (29 atoms): 818 to 1,239 s each on 8 vCPUs (AMD EPYC, Intel Xeon).", "def2-TZVPD single points in PySCF, in four functionals in SMD water, and in ωB97M-V also in C-PCM and a vacuum, 4 runs (3 to 21 atoms): 18 to 960 s each on 4 vCPUs (AMD EPYC)."]}